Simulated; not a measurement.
{"material": "W on CdZnTe₂(001)", "family": "semiconductors under one contact", "design": {"semiconductor": "CdZnTe2", "face": "(001)", "contact": "W"}, "name": "W on CdZnTe₂(001)", "semiconductor": "CdZnTe2", "semiconductor_face": "(001)", "contact": "W", "contact_structure": "bcc", "contact_space_group": "Im-3m", "spin": "none, so any magnetic order is left out", "terminating_element": null, "segregated_element": null, "method": "Periodic cells of alternating semiconductor and contact, each with two interfaces and its own orientation of the contact, which takes the strain. The learned potential PET-MAD chose each cell's endings and arrangement. Our DFT code then relaxed all but the semiconductor's middle in r²SCAN (PAW, 480 eV). A barrier joins r²SCAN's Fermi level to the bulk's HSE06 band edges through the electrostatic potential in that middle, with spin–orbit coupling in the valence edge. It and the interface energy are means of the cell's two interfaces. The interface energy is against the bulk semiconductor and the strained contact, whose strain energy is the learned potential's, at the chemical potentials given, which are in the middle of any range that is left free, and against the pure element for any added atoms. That with no reservoir has each cell at the potentials that favour it least, of those that the two crystals allow with the difference between the two mixed elements held as given. A relaxation has settled once its forces are under 0.12 eV/Å and the next step promises under 0.03 eV, or once they are under 0.35 eV/Å and two steps have gained under 0.03 eV.", "check_against_measurements": {"summary": "The calculated electron barriers were compared with 84 published values, for cleanly laid metals and a few silicides on 16 semiconductors, and their difference between two semiconductors under one contact was 0.42 eV off (root mean square), or 0.38 eV without two partly finished cases. Diamond, SiC, GaN and ZnO were then set aside, as their barriers had been 0.6 to 1.2 eV off in separate checks of changing the contact, and on the other eleven it was 0.30 eV off, against 0.58 eV for predicting none, with barriers that were 0.16 eV too low on average, and nearly 0.4 eV on ZnS, ZnTe and CdTe. The difference between two contacts on one III–V crystal was worse than predicting none, and so was that between two nitrides or other such compounds on Si or Ge. On Ge, counting a later comparison, six of the seven contacts that were calculated under 0.35 eV measure 0.49 to 0.60. The ordered alloys, InAs, GaSb, AlSb, AlP, BP, BAs, BeTe, CdSe, the polar faces of CdS, compound contacts on any of these but Si and Ge, hole barriers, interface energies and the effect of changing the face are unchecked.", "properties": {"electron barrier": {"bar": "missed, with an error in a change of 0.42 eV, against a bar of 0.40 and 1.50 for predicting no change, once two partly finished cases are counted", "least_change_taken_as_resolved": "0.45 eV"}}, "failed": {"a barrier's change between two contacts on one III–V crystal": "an error in a change of 0.22 eV, against a bar of 0.40 and 0.17 for predicting no change", "a barrier's change between two nitrides or other such compounds on Si or Ge": "an error in a change of 0.36 eV, against a bar of 0.40 and 0.26 for predicting no change"}}, "notes": ["every interface is clean and at 0 K; the search lets the outer 3 to 4 Å of each crystal mix, which for a reactive metal can take up most or all of the contact, as that may be only 11 Å thick", "the search is short and can miss the lowest arrangement, and the barriers have no image lowering or band bending", "the k-mesh is shifted to leave out the zone's centre, so states at a band's very edge aren't sampled; a negative barrier means that the Fermi level lies in the band, and its size is rough", "VASP supplied the band edges' small steps from the k-mesh to the true extrema, and the spin–orbit shift", "the two mixed elements' chemical potentials differ as the energies of formation of CdTe and ZnTe do, or as nearly as the contact allows", "CdZnTe₂ is an ordered crystal, which stands for the alloy with equal parts", "a parent compound's calculated gap is 0.2 to 0.4 eV too narrow, so this crystal's is probably narrower than the real alloy's"], "caution": "Some of these results are doubtful; see the notes after them.", "electron_barrier_eV": 1.0, "hole_barrier_eV": 0.47, "hse06_band_gap_eV": 1.48, "interface_energy_J_per_m2": 2.09, "interface_energy_with_no_reservoir_J_per_m2": 2.42, "values_are": "means over the cells", "cells_without_a_result": 0, "barrier_standard_error_eV": 0.36, "barrier_standard_error_is": "from the difference between a cell's two interfaces", "chemical_potentials_against_the_elements_eV": {"Cd": -0.56, "Zn": -0.56, "Te": -0.56, "W": 0.0}, "cells": [{"contact_face": "(110)", "contact_strains_percent": [5.7, -0.3], "area_angstrom2": 59.9, "formula": "Cd12Te29W48Zn11", "electron_barrier_eV": 0.86, "hole_barrier_eV": 0.62, "interface_energy_J_per_m2": 1.96, "rough_electron_barriers_at_the_semiconductors_upper_and_lower_faces_from_the_field_in_its_middle_eV": [1.17, 0.55], "depth_of_the_deepest_atom_whose_bonding_differs_from_the_bulks_angstrom": 3.5, "k_mesh": [4, 4, 1], "largest_force_eV_per_angstrom": 0.097, "relaxation_settled": true, "thickest_mixed_layer_angstrom": 0.0, "contact_atoms": 48, "contact_atoms_over_3.6_angstrom_from_the_semiconductors": 32, "structure_from_the_learned_potential": {"lattice_angstrom": [[4.468, 4.468, 0.0], [-8.936, 4.468, 0.0], [2.798, -0.137, 40.62]], "species": ["W", "W", "W", "W", "W", "W", "W", "W", "W", "W", "W", "W", "W", "W", "W", "W", "Te", "Te", "Te", "Te", "Cd", "Cd", "Cd", "Te", "Te", "Te", "Zn", "Zn", "Zn", "Te", "Te", "Te", "Cd", "Cd", "Cd", "Te", "Te", "Te", "Zn", "Zn", "Zn", "Te", "Te", "Te", "Cd", "Cd", "Cd", "Te", "Te", "Te", "Zn", "Zn", "Zn", "Te", "Te", "Te", "Cd", "Cd", "Cd", "Te", "Te", "Te", "Zn", "Zn", "Te", "Te", "Te", "Te", "W", "W", "W", "W", "W", "W", "W", "W", "W", "W", "W", "W", "W", "W", "W", "W", "W", "W", "W", "W", "W", "W", "W", "W", "W", "W", "W", "W", "W", "W", "W", "W"], "cartesian_positions_angstrom": [[-5.918, 5.562, -16.972], [-3.686, 7.792, -16.97], [0.226, 1.648, -16.878], [-5.365, 2.775, -16.873], [2.45, 3.89, -16.857], [-3.122, 4.998, -16.853], [-0.338, 4.447, -16.839], [-2.57, 2.208, -16.836], [-7.041, 4.454, -14.885], [-4.804, 6.682, -14.87], [-1.403, 3.279, -14.75], [0.722, 5.616, -14.741], [-0.874, 0.488, -14.63], [1.378, 2.752, -14.634], [-4.256, 3.922, -14.614], [-2.051, 6.146, -14.614], [-3.674, 7.803, -12.696], [-5.892, 5.517, -12.694], [1.81, 4.517, -12.424], [-2.462, 4.364, -12.421], [-0.409, 2.204, -12.206], [-0.337, 6.665, -12.139], [-6.593, 6.778, -9.802], [-0.293, 2.194, -9.353], [-4.339, 2.277, -9.394], [-4.014, 6.679, -9.225], [-4.462, 4.429, -7.858], [0.006, -0.088, -7.784], [-0.053, 4.589, -7.906], [-6.702, 4.468, -6.376], [2.234, 4.468, -6.376], [-2.234, 4.468, -6.376], [-2.234, 6.702, -4.653], [-6.702, 6.702, -4.653], [-2.234, 2.234, -4.653], [-4.468, 2.234, -2.929], [-4.468, 6.702, -2.929], [0.0, 2.234, -2.929], [-4.468, 4.468, -1.464], [0.0, 0.0, -1.464], [0.0, 4.468, -1.464], [-6.702, 4.468, 0.0], [2.234, 4.468, 0.0], [-2.234, 4.468, 0.0], [-2.234, 6.702, 1.724], [-6.702, 6.702, 1.724], [-2.234, 2.234, 1.724], [-4.468, 2.234, 3.447], [-4.468, 6.702, 3.447], [0.0, 2.234, 3.447], [-4.468, 4.468, 4.912], [0.0, 0.0, 4.912], [0.0, 4.468, 4.912], [-6.702, 4.468, 6.376], [2.234, 4.468, 6.376], [-2.234, 4.468, 6.376], [-2.3, 6.714, 8.188], [-6.575, 6.687, 8.146], [-2.356, 2.225, 8.045], [-0.036, 2.05, 9.618], [-4.47, 2.468, 9.888], [-4.458, 6.96, 10.0], [-0.166, 4.478, 10.028], [-4.198, 6.406, 12.562], [-2.097, 4.379, 12.704], [-6.296, 4.137, 12.736], [1.346, 3.22, 12.912], [-0.817, 0.871, 12.911], [-3.708, 8.252, 14.831], [-5.948, 6.019, 14.843], [-0.302, 4.834, 14.886], [-2.527, 2.609, 14.893], [-3.177, 5.493, 14.972], [-5.241, 3.088, 14.989], [0.234, 2.074, 15.09], [2.453, 4.329, 15.1], [-7.014, 4.855, 17.075], [-2.001, 6.544, 17.081], [-4.235, 4.311, 17.082], [-1.45, 3.756, 17.093], [-4.801, 7.106, 17.109], [0.803, 5.971, 17.135], [1.351, 3.186, 17.203], [-0.877, 0.953, 17.203], [-5.906, 5.975, 19.316], [-3.118, 5.421, 19.305], [-3.672, 8.208, 19.313], [0.231, 2.072, 19.359], [-0.333, 4.87, 19.323], [-5.357, 3.191, 19.305], [2.467, 4.303, 19.364], [-2.567, 2.635, 19.325], [-4.804, 7.106, 21.536], [-2.006, 6.54, 21.496], [-7.038, 4.872, 21.538], [1.345, 3.19, 21.55], [0.796, 5.974, 21.541], [-4.239, 4.307, 21.492], [-0.885, 0.953, 21.55], [-1.438, 3.74, 21.545]]}, "structure_relaxed_in_r2scan": {"lattice_angstrom": [[4.468, 4.468, 0.0], [-8.936, 4.468, 0.0], [2.8, -0.143, 40.621]], "species": ["W", "W", "W", "W", "W", "W", "W", "W", "W", "W", "W", "W", "W", "W", "W", "W", "Te", "Te", "Te", "Te", "Cd", "Cd", "Cd", "Te", "Te", "Te", "Zn", "Zn", "Zn", "Te", "Te", "Te", "Cd", "Cd", "Cd", "Te", "Te", "Te", "Zn", "Zn", "Zn", "Te", "Te", "Te", "Cd", "Cd", "Cd", "Te", "Te", "Te", "Zn", "Zn", "Zn", "Te", "Te", "Te", "Cd", "Cd", "Cd", "Te", "Te", "Te", "Zn", "Zn", "Te", "Te", "Te", "Te", "W", "W", "W", "W", "W", "W", "W", "W", "W", "W", "W", "W", "W", "W", "W", "W", "W", "W", "W", "W", "W", "W", "W", "W", "W", "W", "W", "W", "W", "W", "W", "W"], "cartesian_positions_angstrom": [[-5.92, 5.566, -16.967], [-3.681, 7.797, -16.969], [0.234, 1.64, -16.899], [-5.372, 2.783, -16.896], [2.454, 3.879, -16.854], [-3.117, 5.007, -16.851], [-0.331, 4.446, -16.85], [-2.568, 2.209, -16.839], [-7.032, 4.45, -14.872], [-4.794, 6.673, -14.858], [-1.389, 3.272, -14.763], [0.723, 5.617, -14.754], [-0.882, 0.502, -14.618], [1.364, 2.774, -14.642], [-4.247, 3.91, -14.608], [-2.03, 6.123, -14.64], [-3.722, 7.869, -12.697], [-5.859, 5.479, -12.689], [1.788, 4.5, -12.434], [-2.44, 4.374, -12.443], [-0.37, 2.179, -12.247], [-0.361, 6.699, -12.188], [-6.607, 6.8, -9.71], [-0.316, 2.181, -9.374], [-4.32, 2.283, -9.415], [-4.012, 6.671, -9.224], [-4.466, 4.429, -7.861], [0.004, -0.102, -7.78], [-0.065, 4.6, -7.92], [-6.702, 4.468, -6.376], [2.234, 4.468, -6.376], [-2.234, 4.468, -6.376], [-2.234, 6.702, -4.653], [-6.702, 6.702, -4.653], [-2.234, 2.234, -4.653], [-4.468, 2.234, -2.929], [-4.468, 6.702, -2.929], [0.0, 2.234, -2.929], [-4.468, 4.468, -1.464], [0.0, 0.0, -1.464], [0.0, 4.468, -1.464], [-6.702, 4.468, 0.0], [2.234, 4.468, 0.0], [-2.234, 4.468, 0.0], [-2.234, 6.702, 1.724], [-6.702, 6.702, 1.724], [-2.234, 2.234, 1.724], [-4.468, 2.234, 3.447], [-4.468, 6.702, 3.447], [0.0, 2.234, 3.447], [-4.468, 4.468, 4.912], [0.0, 0.0, 4.912], [0.0, 4.468, 4.912], [-6.702, 4.468, 6.376], [2.234, 4.468, 6.376], [-2.234, 4.468, 6.376], [-2.281, 6.717, 8.198], [-6.558, 6.683, 8.146], [-2.344, 2.229, 8.025], [-0.022, 2.036, 9.607], [-4.442, 2.467, 9.883], [-4.451, 6.957, 10.028], [-0.071, 4.481, 9.88], [-4.253, 6.456, 12.616], [-2.147, 4.374, 12.747], [-6.316, 4.154, 12.744], [1.27, 3.292, 12.915], [-0.856, 0.89, 12.917], [-3.705, 8.244, 14.858], [-5.94, 5.98, 14.875], [-0.306, 4.85, 14.888], [-2.562, 2.617, 14.904], [-3.186, 5.496, 14.978], [-5.259, 3.095, 14.971], [0.231, 2.066, 15.093], [2.456, 4.304, 15.086], [-7.018, 4.857, 17.077], [-1.999, 6.538, 17.079], [-4.234, 4.3, 17.091], [-1.464, 3.755, 17.082], [-4.812, 7.109, 17.128], [0.808, 5.957, 17.151], [1.357, 3.181, 17.205], [-0.893, 0.954, 17.205], [-5.907, 5.968, 19.318], [-3.112, 5.414, 19.306], [-3.663, 8.202, 19.311], [0.231, 2.071, 19.359], [-0.343, 4.871, 19.319], [-5.358, 3.197, 19.31], [2.469, 4.301, 19.379], [-2.564, 2.638, 19.329], [-4.798, 7.105, 21.538], [-2.001, 6.537, 21.493], [-7.045, 4.876, 21.543], [1.342, 3.193, 21.552], [0.798, 5.966, 21.544], [-4.236, 4.305, 21.486], [-0.876, 0.944, 21.55], [-1.428, 3.732, 21.549]]}}, {"contact_face": "(100)", "contact_strains_percent": [-0.3, -0.3], "area_angstrom2": 39.9, "formula": "Cd8Te19W32Zn9", "electron_barrier_eV": 1.14, "hole_barrier_eV": 0.33, "interface_energy_J_per_m2": 2.21, "rough_electron_barriers_at_the_semiconductors_upper_and_lower_faces_from_the_field_in_its_middle_eV": [1.8, 0.49], "k_mesh": [4, 4, 1], "largest_force_eV_per_angstrom": 0.023, "relaxation_settled": true, "thickest_mixed_layer_angstrom": 0.0, "contact_atoms": 32, "contact_atoms_over_3.6_angstrom_from_the_semiconductors": 18, "structure_from_the_learned_potential": {"lattice_angstrom": [[4.468, 4.468, 0.0], [-4.468, 4.468, 0.0], [-0.018, 0.36, 40.416]], "species": ["W", "W", "W", "W", "W", "W", "W", "W", "W", "W", "W", "W", "Zn", "Te", "Te", "Te", "Cd", "Cd", "Te", "Te", "Zn", "Zn", "Te", "Te", "Cd", "Cd", "Te", "Te", "Zn", "Zn", "Te", "Te", "Cd", "Cd", "Te", "Te", "Zn", "Zn", "Te", "Te", "Cd", "Cd", "Te", "Te", "Te", "Te", "Zn", "Zn", "W", "W", "W", "W", "W", "W", "W", "W", "W", "W", "W", "W", "W", "W", "W", "W", "W", "W", "W", "W"], "cartesian_positions_angstrom": [[2.244, 4.415, -18.621], [-2.215, 4.404, -18.62], [0.01, 2.18, -18.622], [0.02, 6.638, -18.622], [0.015, 8.88, -17.031], [-2.218, 6.644, -17.014], [0.016, 4.411, -17.012], [2.249, 6.646, -16.944], [2.263, 4.37, -15.489], [-2.231, 4.456, -15.486], [0.062, 2.171, -15.483], [-0.032, 6.653, -15.483], [2.249, 6.644, -13.953], [0.014, 8.88, -13.737], [1.086, 3.389, -13.216], [-1.064, 5.439, -13.207], [2.237, 6.66, -11.398], [-2.23, 6.67, -10.761], [0.129, 6.725, -9.314], [-0.127, 2.217, -9.318], [0.001, 0.006, -7.81], [0.003, 4.47, -7.835], [2.234, 4.468, -6.376], [-2.234, 4.468, -6.376], [2.234, 2.234, -4.653], [2.234, 6.702, -4.653], [0.0, 6.702, -2.929], [0.0, 2.234, -2.929], [0.0, 0.0, -1.464], [0.0, 4.468, -1.464], [2.234, 4.468, 0.0], [-2.234, 4.468, 0.0], [2.234, 2.234, 1.724], [2.234, 6.702, 1.724], [0.0, 6.702, 3.447], [0.0, 2.234, 3.447], [0.0, 0.0, 4.912], [0.0, 4.468, 4.912], [2.234, 4.468, 6.376], [-2.234, 4.468, 6.376], [2.236, 2.154, 8.158], [2.237, 6.622, 8.158], [0.001, 7.38, 9.648], [0.001, 2.913, 9.649], [-2.238, 4.773, 12.086], [2.229, 4.773, 12.087], [-0.001, 6.957, 12.205], [-0.001, 2.49, 12.207], [-2.234, 2.547, 13.94], [2.234, 2.547, 13.941], [0.001, 0.295, 13.942], [0.001, 4.763, 13.942], [-0.0, 2.532, 15.424], [-0.0, 7.0, 15.424], [2.234, 4.769, 15.475], [-2.233, 4.769, 15.475], [-2.236, 2.532, 17.061], [2.231, 2.532, 17.06], [-0.002, 0.298, 17.06], [-0.002, 4.766, 17.059], [-0.002, 2.532, 18.617], [-2.237, 4.766, 18.627], [2.232, 4.767, 18.627], [-0.002, 7.001, 18.617], [-2.237, 2.534, 20.239], [-0.003, 0.3, 20.229], [-0.003, 4.768, 20.224], [2.231, 2.534, 20.23]]}, "structure_relaxed_in_r2scan": {"lattice_angstrom": [[4.468, 4.468, 0.0], [-4.468, 4.468, 0.0], [-0.013, 0.353, 40.398]], "species": ["W", "W", "W", "W", "W", "W", "W", "W", "W", "W", "W", "W", "Zn", "Te", "Te", "Te", "Cd", "Cd", "Te", "Te", "Zn", "Zn", "Te", "Te", "Cd", "Cd", "Te", "Te", "Zn", "Zn", "Te", "Te", "Cd", "Cd", "Te", "Te", "Zn", "Zn", "Te", "Te", "Cd", "Cd", "Te", "Te", "Te", "Te", "Zn", "Zn", "W", "W", "W", "W", "W", "W", "W", "W", "W", "W", "W", "W", "W", "W", "W", "W", "W", "W", "W", "W"], "cartesian_positions_angstrom": [[2.242, 4.413, -18.651], [-2.222, 4.406, -18.65], [0.006, 2.178, -18.643], [0.013, 6.64, -18.643], [0.01, 8.877, -17.026], [-2.224, 6.643, -17.023], [0.009, 4.409, -17.035], [2.243, 6.643, -16.987], [2.237, 4.377, -15.54], [-2.216, 4.444, -15.537], [0.047, 2.188, -15.529], [-0.03, 6.629, -15.527], [2.243, 6.642, -13.952], [0.009, 8.878, -13.81], [1.064, 3.437, -13.257], [-1.051, 5.388, -13.247], [2.24, 6.659, -11.39], [-2.231, 6.686, -10.742], [0.126, 6.72, -9.304], [-0.121, 2.208, -9.299], [-0.0, -0.003, -7.799], [0.0, 4.467, -7.827], [2.234, 4.468, -6.376], [-2.234, 4.468, -6.376], [2.234, 2.234, -4.653], [2.234, 6.702, -4.653], [0.0, 6.702, -2.929], [0.0, 2.234, -2.929], [0.0, 0.0, -1.464], [0.0, 4.468, -1.464], [2.234, 4.468, 0.0], [-2.234, 4.468, 0.0], [2.234, 2.234, 1.724], [2.234, 6.702, 1.724], [0.0, 6.702, 3.447], [0.0, 2.234, 3.447], [0.0, 0.0, 4.912], [0.0, 4.468, 4.912], [2.234, 4.468, 6.376], [-2.234, 4.468, 6.376], [2.232, 2.159, 8.163], [2.233, 6.627, 8.163], [-0.001, 7.378, 9.679], [-0.001, 2.912, 9.679], [-2.237, 4.751, 12.097], [2.231, 4.75, 12.096], [-0.002, 6.96, 12.239], [-0.003, 2.492, 12.239], [-2.236, 2.529, 13.927], [2.231, 2.529, 13.926], [-0.003, 0.289, 13.934], [-0.003, 4.757, 13.932], [-0.003, 2.529, 15.404], [-0.002, 6.996, 15.404], [2.231, 4.76, 15.424], [-2.236, 4.761, 15.423], [-2.237, 2.526, 17.037], [2.231, 2.526, 17.034], [-0.003, 0.294, 17.044], [-0.003, 4.762, 17.039], [-0.003, 2.528, 18.587], [-2.236, 4.762, 18.58], [2.23, 4.76, 18.58], [-0.003, 6.995, 18.587], [-2.237, 2.528, 20.204], [-0.003, 0.294, 20.212], [-0.003, 4.762, 20.201], [2.231, 2.528, 20.201]]}}], "notes_on_the_results": {"notes": ["in cells 1 and 2 the two interfaces together are rich in the semiconductor's anions, as the search could choose among a face's endings and add atoms; a real contact with fewer to draw on could have another barrier", "at hole barriers under −0.02 eV the Fermi level is inside r²SCAN's own valence band, whose holes may hold the barrier up", "the search could add or remove atoms at the chemical potentials given, as if from a reservoir, and the interface energy includes what that gained; had the two crystals been their only source, with pure elements left over or the alloy's proportions shifted, the same cells would give 2.42 J/m², or less if those elements reacted in turn", "along (001) this ordered alloy is a stack of pure planes, and the search tried only three of each face's four endings, so which parent compound's layer meets the contact, and a surplus of up to a plane, may come from that limit or from only a slight preference"]}, "run_times": ["structure search with the learned potential PET-MAD, 3 runs (68 to 140 atoms): 438 to 851 s each on 16 vCPUs (AMD EPYC).", "r²SCAN relaxation in our DFT code, 2 runs (68 to 100 atoms): 130 to 137 s each on 16 vCPUs (AMD EPYC, Intel Xeon).", "r²SCAN single point in our DFT code (100 atoms): 744 s on 16 vCPUs (AMD EPYC).", "r²SCAN single point in our DFT code (68 atoms): 131 s on 16 vCPUs (Intel Xeon)."]}